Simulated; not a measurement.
{"formula": "LaIrIn4Ga", "space_group": "P4/mmm", "property": "orbital make-up of the electronic states", "method": {"name": "r²SCAN, with Löwdin's projections of the states", "program": "our DFT code", "known_error": "In our tests on 61 crystals, our DFT code and VASP agreed within 0.05 eV on a centre and 1 point on a share nine times in ten, but another choice of orbitals often changes a share by 10 to 60% of itself, and typically moves a centre by 0.1 eV, or by 0.3 for an early metal's d and 0.7 for a metal's p."}, "notes": ["Our DFT code projects the states on free atoms' orbitals, made orthogonal by Löwdin's method, and our own script averages over energy, so counts and shares are approximate.", "A shell's centre is the mean energy of the middle 80% of its filled states, over all its element's atoms, and its marks are the means around their 10% and 90% points. Its count includes its share of the bonds, so a formally empty shell has one too.", "Energies are from the Fermi level, and states are counted down to −12 eV, or −17 for La 5d, In 5s, In 5p, Ga 4s and Ga 4p. A shell may have gaps between its marks, so its centre is a mean and needn't be a level. Weight in a distant band can pull a mark far out, and the centre too.", "Densities of states are of both spins, and are converged to about 5%, except beside narrow peaks and in dips. Those at the Fermi level are averaged over about 0.1 eV, so beside a steep edge they take in its tail.", "The rest of the states lies in shells that aren't named, such as most elements' outer s, or in no orbital, as between the atoms. Most metals' empty p shells aren't projected on, so their neighbours' counts and shares take in part of that weight.", "The d shell of La is wide enough to take in part of the neighbours' states, so its weight in the filled states and at the Fermi level can be too high.", "The f shell of La is empty in the free atom, so its count is mixed in from other states, and its weight in the filled states and at the Fermi level depends much on the projection.", "These states are calculated without spin–orbit coupling, which would split In 5p and Ir 5d."], "structure": {"cell": {"a": 4.642, "c": 7.616}, "sites": [["La", "1a", 0, 0, 0], ["Ir", "1b", 0, 0, 0.5], ["In", "4i", 0, 0.5, 0.3045], ["Ga", "1c", 0.5, 0.5, 0]], "relaxed_in": "r²SCAN", "starting_structure": "a calculated one from the Open Quantum Materials Database"}, "values": {"filled_shells": {"La 5d": {"electrons_per_atom": 2.5, "centre_eV": -2.48, "lower_mark_eV": -6.2, "upper_mark_eV": -0.6}, "La 4f": {"electrons_per_atom": 0.2, "centre_eV": -1.27, "lower_mark_eV": -4.2, "upper_mark_eV": -0.1}, "Ir 5d": {"electrons_per_atom": 8.1, "centre_eV": -2.69, "lower_mark_eV": -4.5, "upper_mark_eV": -1.2}, "In 5s": {"electrons_per_atom": 1.1, "centre_eV": -5.75, "lower_mark_eV": -8.5, "upper_mark_eV": -2.3}, "In 5p": {"electrons_per_atom": 1.8, "centre_eV": -3.32, "lower_mark_eV": -7.4, "upper_mark_eV": -0.8}, "Ga 4s": {"electrons_per_atom": 1.2, "centre_eV": -5.79, "lower_mark_eV": -7.8, "upper_mark_eV": -3.2}, "Ga 4p": {"electrons_per_atom": 1.9, "centre_eV": -2.36, "lower_mark_eV": -6.3, "upper_mark_eV": -0.8}}, "states_at_the_fermi_level_per_eV_per_atom": 0.32, "mean_states_per_eV_per_atom_in_ranges_from_the_fermi_level": {"−1.5 to 0 eV": 0.5, "−0.3 to 0 eV": 0.32, "0 to 0.3 eV": 0.35, "0 to 1.5 eV": 0.42}, "shares_at_the_fermi_level_percent": {"In 5p": 38, "La 5d": 16, "Ir 5d": 15, "In 5s": 10, "Ga 4p": 9, "La 4f": 6, "Ga 4s": 2, "the rest": 4}, "states_at_the_fermi_level_per_eV_per_atom_of_its_element": {"La 5d": 0.36, "La 4f": 0.14, "Ir 5d": 0.33, "In 5s": 0.059, "In 5p": 0.21, "Ga 4s": 0.046, "Ga 4p": 0.2}}, "ground_state": {"method": "r²SCAN", "program": "our DFT code", "energy_above_hull_meV_per_atom": 54, "magnetic_order": "none"}, "notes_on_the_results": {"notes": ["Within 1.5 eV of the Fermi level the density of states, per eV and atom and averaged over about 0.1 eV, is highest (0.94) at the lower end of that range. Within 1.5 eV of the Fermi level it is lowest (0.28) at +1.20 eV."]}, "run_times": {"this_property": ["Our DFT code, r²SCAN single point with density of states (7 atoms, 320 k-points, 1,764-point k-mesh for the density of states): 48 s on 4 vCPUs (AMD EPYC)."]}}